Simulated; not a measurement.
{"film": "amorphous Ga–Zn oxide (Ga:Zn = 1:1)", "defect": "an oxygen vacancy", "method": "Plane-wave PAW DFT in VASP 6.6.1, with the potentials In_d, Ga_d_GW, Zn, O and H, at 450 eV, in a periodic amorphous cell of about 72 metal atoms, made self-consistent at the one k-point (¼, ¼, ¼). Each run begins with a rough one in PBEsol, which in a charged cell gives a BRMIX warning, as it starts from neutral atoms. Every run is a single point at a structure that r²SCAN relaxed in our DFT code, in a cell that a learned potential had quenched. A defect's structure is a minimum from a search about one site. It needn't be the lowest there, nor its charge the stable one. The cell has one defect for about 100 O, and a uniform background cancels any charge. Its O are matched to the perfect film's by the least movement, which also names any vacant site, and a distance from the defect is from the nearest of that site and its H. r²SCAN and LAK are meta-GGAs, and HSE06 is a screened hybrid. A quadrupole coupling, as NMR sees it, is C_Q = eQV_zz/h, where V_zz is the largest principal value in size of the electric field gradient at the nucleus, with the atoms at rest and no spin. η is that tensor's asymmetry, from 0 to 1, and near 1 the sign of C_Q means little. Q is 2.85783 for ²H, −25.58 for ¹⁷O, 772 for ¹¹⁵In, 107 for ⁷¹Ga and 122 for ⁶⁷Zn, in mb (Pyykkö, Mol. Phys. 116, 1328, 2018), the last good to 8%. The cores are frozen, so their polarisation is left out. The atoms described are any H, any hydroxyl's O, the nearest metal to any H on metal and, where electrons are trapped, the nearby metal or pair of metals whose spheres gain most s electrons in r²SCAN. Beside an H, those must also match the metals that hold the electrons in our DFT code. If that leaves no O or no metal, the most changed one is added, which is that within 4 Å whose 1s level the defect moves most, up or down. In, Ga and Zn count as bonded to O within 2.65, 2.35 and 2.5 Å, and to H within 2.45, 2.2 and 2.25, and H to O within 1.3.", "film's_making": "The film is modelled by 8 cubic, periodic and stoichiometric cells of 162 atoms, with no surface and no hydrogen of their own. A learned potential cooled each from a melt, at 10 K/ps from 1,900 to 700 K, at no pressure. r²SCAN relaxed the cells to zero pressure, though a cube keeps a shear stress of about 1 GPa, and aged them: it put a vacancy (neutral, and +2) or a proton at each O, or a hydride beside each metal atom, relaxed, undid that and relaxed again, and kept any form that was over 0.04 eV lower with no O–O or metal–metal bond. A wider search can still find lower ones. A sputtered or ALD film isn't made so, and its structure may differ.", "known_errors": "Against PySCF's r²SCAN with all electrons in 11 small molecules, the gradients at In, Ga and Zn were on average 10 to 12% too small with the usual potentials, and 2 to 4% with semicore ones, which free the next s and p shells. With either they were about 4% too small at O, and 3% too large at H. In four cells of amorphous InGaZnO₄, semicore potentials raised In's by 10%, Ga's by 9% and Zn's by 4%. No value here is corrected for that. In five defects' cells with the usual potentials, a cutoff of 600 eV or four k-points moved an element's in r²SCAN by under 1% on average. No larger cell was tried, and no second code has repeated a film.", "lab_check": "Against seven measured couplings of Zn, Ga and O in crystalline oxides and hydroxides, r²SCAN's median miss was 20%, which misses our bar of 15%, LAK's 20% and HSE06's 18%. r²SCAN's were 20 to 26% too small at three Ga, 43% at the one Zn, and up to 17% too large at three O. With semicore potentials, which we tried afterwards, its median miss was 18%. We found none at In or H, or in a film.", "series": "Quadrupole couplings: oxygen vacancies in amorphous Ga–Zn oxide (Ga:Zn = 1:1)", "cell": {"name": "cell 3, site 89", "atoms_with_no_defect": "Ga36 Zn36 O90", "side_Å": 12.71, "film's_density_g/cm³": 5.17}, "charge": "+2", "metals_about_the_vacant_site_in_the_perfect_film": "GaZn2", "atoms_within_4_Å_of_the_defect_or_described_below,_by_their_numbers_in_this_cell,_xyz_in_Å": "the vacant site: 0.00 0.00 0.00; Ga 1: -1.83 -0.23 1.31; Zn 45: 1.27 -1.76 -0.98; O 131: -1.18 1.41 1.94; O 153: 1.33 -0.43 -2.34; O 134: 2.49 -1.31 0.39; Zn 60: 0.52 1.25 -2.59; Ga 5: 2.76 0.44 0.88; O 158: 1.69 0.95 2.26; O 89: -1.81 -0.73 -2.25; O 141: -2.29 -1.85 0.46; O 72: 2.55 1.60 -0.52; O 96: -3.01 0.65 0.13; Ga 23: 0.45 2.27 2.13; Zn 58: -2.45 1.08 -1.74; O 150: -1.09 -1.45 2.65; O 83: 0.16 -3.21 -1.17; O 120: -1.07 2.22 -2.60; Ga 14: -2.81 -1.90 -1.29; Zn 66: 0.64 -2.49 2.69; O 125: 0.96 3.53 0.85; Zn 68: 3.11 0.74 -2.29", "nuclei": [{"nucleus": "¹⁷O of atom 153", "is": "the most changed O within 4 Å", "neighbours_(and_how_many_O_each_metal_has)": "Zn at 1.89 Å (3 O), Zn at 1.91 Å (3 O), Zn at 1.95 Å (4 O), Zn at 2.13 Å (4 O)", "from_the_defect_Å": 2.73, "in_the_perfect_film": "Zn at 1.89 Å (4 O), Zn at 1.91 Å (4 O), Zn at 2.01 Å (4 O), Zn at 2.03 Å (4 O)", "moved_from_there_Å": 0.06, "in_the_perfect_film_in_r²SCAN": {"C_Q_MHz": -1.4, "η": 0.43}, "C_Q_MHz": {"r²SCAN": 2.39, "LAK": 2.23, "HSE06": 2.48}, "η": {"r²SCAN": 0.94, "LAK": 0.93, "HSE06": 0.94}}, {"nucleus": "⁷¹Ga of atom 1", "is": "the most changed metal within 4 Å", "neighbours": "O at 1.88, 1.88, 1.89 and 1.95 Å; nearest metal Zn at 3.02 Å", "from_the_defect_Å": 2.27, "in_the_perfect_film": "O at 1.83, 1.93, 1.95, 1.95 and 2.12 Å; nearest metal Zn at 3.12 Å", "moved_from_there_Å": 0.45, "in_the_perfect_film_in_r²SCAN": {"C_Q_MHz": 14.2, "η": 0.42}, "C_Q_MHz": {"r²SCAN": 57.4, "LAK": 57.5, "HSE06": 59.3}, "η": {"r²SCAN": 0.11, "LAK": 0.11, "HSE06": 0.11}}], "other_atoms_within_4_Å": {"columns": "the atom (and its neighbours), its distance from the defect in Å, C_Q in MHz in the perfect film in r²SCAN, the same here in r²SCAN, LAK and HSE06, and η here in r²SCAN", "rows": ["Zn 45 (3 O, was 4 O) 2.38 -17.9 55.3 56.4 55.9 0.31", "O 131 (Ga2Zn) 2.67 6.14 6.90 6.53 7.03 0.47", "O 134 (Ga2Zn) 2.84 4.00 4.70 4.39 4.90 0.26", "Zn 60 (3 O, was 4 O) 2.93 36.5 49.3 49.9 50.2 0.64", "Ga 5 (4 O) 2.93 13.7 6.0 6.0 6.3 0.83", "O 158 (Ga2Zn) 2.97 5.53 5.36 4.91 5.59 0.30", "O 89 (GaZn2, was GaZn3) 2.98 -3.69 3.65 3.43 3.73 0.93", "O 141 (Ga2Zn) 2.98 5.18 4.89 4.50 5.11 0.55", "O 72 (Ga2Zn) 3.05 5.03 4.29 3.86 4.51 0.20", "O 96 (Ga2Zn) 3.08 6.13 6.41 6.05 6.53 0.15", "Ga 23 (4 O) 3.15 -12.2 7.7 7.6 8.0 0.18", "Zn 58 (4 O) 3.19 23.9 10.6 10.9 10.9 0.65", "O 150 (Ga2Zn2) 3.21 2.03 3.37 3.21 3.49 0.76", "O 83 (GaZn2) 3.42 4.83 5.07 4.68 5.24 0.34", "O 120 (Zn4) 3.58 -2.67 1.85 1.72 1.88 0.42", "Ga 14 (4 O) 3.63 14.6 13.9 14.1 14.6 0.64", "Zn 66 (3 O) 3.72 48.8 47.5 48.5 48.3 0.60", "O 125 (Ga3) 3.76 6.30 6.36 5.91 6.58 0.35", "Zn 68 (4 O) 3.93 -23.9 -31.0 -31.0 -32.9 0.35"]}, "run_times": ["r²SCAN ground state, with core levels and field gradients, in VASP, 2 runs (161 to 162 atoms): 385 to 715 s each on 16 vCPUs (AMD EPYC, Intel Xeon).", "LAK ground state, with core levels and field gradients, in VASP (161 atoms): 841 s on 16 vCPUs (Intel Xeon).", "HSE06 ground state, with core levels and field gradients, in VASP (161 atoms): 2,903 s on 16 vCPUs (Intel Xeon)."]}